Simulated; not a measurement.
{"formula": "BaAgScSe3", "space_group": "P2_1/m", "property": "orbital make-up of the electronic states", "method": {"name": "r²SCAN+rVV10, with Löwdin's projections of the states", "program": "our DFT code", "known_error": "In our tests on 61 crystals, our DFT code and VASP agreed within 0.05 eV on a centre and 1 point on a share nine times in ten, but another choice of orbitals often changes a share by 10 to 60% of itself, and typically moves a centre by 0.1 eV, or by 0.3 for an early metal's d and 0.7 for a metal's p."}, "notes": ["Our DFT code projects the states on free atoms' orbitals, made orthogonal by Löwdin's method, and our own script averages over energy, so counts and shares are approximate.", "A shell's centre is the mean energy of the middle 80% of its filled states, over all its element's atoms, and its marks are the means around their 10% and 90% points. Its count includes its share of the bonds, so a formally empty shell has one too.", "Energies are from the valence-band top, and states are counted down to −12 eV, or −17 for Ba 5p, Sc 3d and Se 4p. A shell may have gaps between its marks, so its centre is a mean and needn't be a level. Weight in a distant band can pull a mark far out, and the centre too.", "The shares of the highest filled and the lowest empty state are means over any states that are degenerate with them. Those within 0.3 eV can differ, since a flatter band nearby can outweigh that state.", "The rest of the states lies in shells that aren't named, such as most elements' outer s, or in no orbital, as between the atoms. Most metals' empty p shells aren't projected on, so their neighbours' counts and shares take in part of that weight.", "The empty d shell of Ba is projected on for the shares, and not for the counts.", "The d shells of Ba and Sc are wide enough to take in part of the neighbours' states, so their weight in the filled states can be too high.", "These states are calculated without spin–orbit coupling, which would split Ba 5p and Se 4p.", "The remaining notes are on the crystal's structure and ground state.", "r²SCAN+rVV10 puts Cu's and Ag's filled d levels too high, so such a compound's gap is typically 0.6 to 1.1 eV too narrow, and can close."], "structure": {"cell": {"a": 8.223, "b": 4.133, "c": 9.457, "beta": 107.6}, "sites": [["Ag", "2e", 0.0871, 0.25, 0.0933], ["Ba", "2e", 0.2249, 0.25, 0.7607], ["Sc", "2e", 0.6813, 0.25, 0.6533], ["Se", "2e", 0.1038, 0.25, 0.3732], ["Se", "2e", 0.544, 0.25, 0.3568], ["Se", "2e", 0.7278, 0.25, 0.9533]], "relaxed_in": "r²SCAN+rVV10", "starting_structure": "a calculated one from the Alexandria database"}, "values": {"filled_shells": {"Ag 4d": {"electrons_per_atom": 9.8, "centre_eV": -4.16, "lower_mark_eV": -5.1, "upper_mark_eV": -2.1}, "Ba 5p": {"electrons_per_atom": 6.0, "centre_eV": -13.06, "lower_mark_eV": -13.8, "upper_mark_eV": -12.1}, "Sc 3d": {"electrons_per_atom": 1.6, "centre_eV": null, "lower_mark_eV": null, "upper_mark_eV": -1.3}, "Se 4p": {"electrons_per_atom": 5.0, "centre_eV": -2.51, "lower_mark_eV": -4.5, "upper_mark_eV": -1.0}}, "shares_within_0.3_eV_of_the_valence_band_top_percent": {"Se 4p": 74, "Ag 4d": 17, "Sc 3d": 4, "Ba 5d": 3, "the rest": 2}, "shares_within_0.3_eV_of_the_conduction_band_bottom_percent": {"Sc 3d": 60, "Ba 5d": 26, "Se 4p": 6, "Ag 4d": 1, "the rest": 8}, "shares_of_the_highest_filled_state_percent": {"Se 4p": 80, "Ag 4d": 16, "Ba 5d": 2, "Sc 3d": 2, "the rest": 1}, "shares_of_the_lowest_empty_state_percent": {"Sc 3d": 57, "Ba 5d": 31, "Se 4p": 4, "the rest": 8}}, "ground_state": {"method": "r²SCAN+rVV10", "program": "our DFT code", "energy_above_hull_meV_per_atom": 0, "magnetic_order": "none"}, "notes_on_the_results": {"notes": ["Part of Sc 3d lies far down, among the s bands, which pull its lower mark down to −8.4 eV, and can pull its centre too, which comes out at −2.68 eV, so neither is given as a value.", "The highest energy at which Ba 5p holds most of the states is −12.73 eV, with no empty range between that and the next filled states."]}, "run_times": {"this_property": ["Our DFT code, r²SCAN+rVV10 single point with density of states, 2 runs (12 atoms, 112 k-points, 588-point k-mesh for the density of states): 53 to 64 s each on 16 vCPUs (AMD EPYC).", "Of these, the runs added for the analysis of the shells (methods run: r²SCAN+rVV10) used 14 vCPU-minutes.", "Of these, the runs added for the analysis of the band edges (methods run: r²SCAN+rVV10) used 17 vCPU-minutes.", "A calculation may also rest on runs that weren't added for it."]}}